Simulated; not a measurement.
{"series": "the step H in the O vacancy → the vacancy + H on a nearby anion, in a cell of charge +1, at the O vacancy of amorphous InGaZnO₄ in a stack of amorphous HfO₂ on amorphous InGaZnO₄, by its depth at interface 1, amorphous InGaZnO₄ under amorphous HfO₂", "what_changes": "its depth, and with it the local bonds and strain, which differ from site to site", "about": "These values are gathered from the members' own records, and the series may have further members that aren't given here. A pair of members is compared in the methods that have both. The methods disagree on it if two put it in opposite orders, each by more than any stated margin, and it's otherwise too close to tell if one is within that margin. Signs are counted likewise. A percentage is null where the mean size is within the margin. Agreement between methods doesn't show that they're right.", "quantities": [{"quantity": "the barrier from the start, in eV", "methods_and_checks": ["Plane-wave PAW DFT, with waves that fade out about a cutoff of 510 eV and end at 561, the one k-point (¼, ¼, ¼) and 0.01 eV of Gaussian smearing. A learned potential proposed each route, and r²SCAN and HSE06 each relaxed its ends and its elastic band, unless a member's note says otherwise. The other hybrids are single points on HSE06's path, and the other functionals on r²SCAN's. Each member has its own lowest route, so the partner atoms can differ, as well as what the series changes. A route has a start and an end. Each is this route's own local minimum, with the reactants or the products side by side, and their lowest form can lie well under it. Against 10 measured activation energies of H₂'s reaction with dangling bonds and of the H's loss, with zero-point terms, HSE06 was 0.35 eV off on average (16% of their size). That missed our marks, but beat predicting no change between like cases. The others' mean misses were: HISS 0.36 eV (17%), r²SCAN 0.39 eV (18%). At the Si and Ge of a channel, its barriers counted from H₂ in the gas were on average 0.33 eV too low (21%), and its energies to free an H atom 0.48 eV too high (18%). Some of the measured barriers count from H₂ dissolved in the oxide, which could move that first error by 0.1 eV (6%) either way. Those are all in Si, SiGe, SiC or SiO₂, and no other material's, passivant's or step's energy was checked."], "members": [{"member": "at a depth of 0.8 Å (O257, which was bonded to two Zn, one Ga and one Hf)", "note": "In HSE06 and r²SCAN an atom over 5 Å away moves by over 0.4 Å between the ends, so the energies may include a change in the stack itself. The two paths differ in whether Zn58–O90, O64–Hf180, In23–O91, In23–O79, Zn60–O213 and O64–Hf173 change, so some of the functionals' spread may come from that.", "HSE06": 0.89, "HISS": 1.1, "r²SCAN": 0.86}, {"member": "at a depth of 1.0 Å (O213, which was bonded to two In and one Hf)", "note": "In HSE06 and r²SCAN an atom over 5 Å away moves by over 0.4 Å between the ends, so the energies may include a change in the stack itself. In r²SCAN another route's end, with the products placed otherwise, lies 1.11 eV under this one's, so the barrier from there is that much higher. The two paths differ in whether In21–O227 and Ga2–O91 change, so some of the functionals' spread may come from that.", "HSE06": 0.63, "HISS": 0.78, "r²SCAN": 0.63}, {"member": "at a depth of 2.4 Å (O227, which was bonded to two In, one Ga and one Zn)", "note": "In r²SCAN another route's end, with the products placed otherwise, lies 0.22 eV under this one's, so the barrier from there is that much higher.", "HSE06": 1.21, "HISS": 1.47, "r²SCAN": 1.15}, {"member": "at a depth of 6.3 Å (O65, which was bonded to two Ga and one In)", "note": "The two paths differ in whether Ga14–O236, Ga19–O121 and Zn54–O236 change, so some of the functionals' spread may come from that.", "HSE06": 1.34, "HISS": 1.55, "r²SCAN": 1.35}], "agreement": {"margin": 0.05, "all methods": {"on_each_member's_sign": {"agree": 4, "disagree": 0}, "on_each_pair's_order": {"agree": 6, "disagree": 0}}, "HISS against HSE06": {"on_each_member's_sign": {"agree": 4, "disagree": 0}, "on_each_pair's_order": {"agree": 6, "disagree": 0}, "mean_difference": 0.208, "mean_absolute_difference_as_percent_of_the_mean_size": 20.4, "mean_absolute_difference_in_changes_between_members_as_percent_of_their_mean_size": 13.5}, "r²SCAN against HSE06": {"on_each_member's_sign": {"agree": 4, "disagree": 0}, "on_each_pair's_order": {"agree": 6, "disagree": 0}, "mean_difference": -0.02, "mean_absolute_difference_as_percent_of_the_mean_size": 2.5, "mean_absolute_difference_in_changes_between_members_as_percent_of_their_mean_size": 9.8}}}, {"quantity": "the reverse barrier, in eV", "methods_and_checks": ["Plane-wave PAW DFT, with waves that fade out about a cutoff of 510 eV and end at 561, the one k-point (¼, ¼, ¼) and 0.01 eV of Gaussian smearing. A learned potential proposed each route, and r²SCAN and HSE06 each relaxed its ends and its elastic band, unless a member's note says otherwise. The other hybrids are single points on HSE06's path, and the other functionals on r²SCAN's. Each member has its own lowest route, so the partner atoms can differ, as well as what the series changes. A route has a start and an end. Each is this route's own local minimum, with the reactants or the products side by side, and their lowest form can lie well under it. Against 10 measured activation energies of H₂'s reaction with dangling bonds and of the H's loss, with zero-point terms, HSE06 was 0.35 eV off on average (16% of their size). That missed our marks, but beat predicting no change between like cases. The others' mean misses were: HISS 0.36 eV (17%), r²SCAN 0.39 eV (18%). At the Si and Ge of a channel, its barriers counted from H₂ in the gas were on average 0.33 eV too low (21%), and its energies to free an H atom 0.48 eV too high (18%). Some of the measured barriers count from H₂ dissolved in the oxide, which could move that first error by 0.1 eV (6%) either way. Those are all in Si, SiGe, SiC or SiO₂, and no other material's, passivant's or step's energy was checked."], "members": [{"member": "at a depth of 0.8 Å (O257, which was bonded to two Zn, one Ga and one Hf)", "note": "In HSE06 and r²SCAN an atom over 5 Å away moves by over 0.4 Å between the ends, so the energies may include a change in the stack itself. The two paths differ in whether Zn58–O90, O64–Hf180, In23–O91, In23–O79, Zn60–O213 and O64–Hf173 change, so some of the functionals' spread may come from that.", "HSE06": 1.09, "HISS": 1.17, "r²SCAN": 0.96}, {"member": "at a depth of 1.0 Å (O213, which was bonded to two In and one Hf)", "note": "In HSE06 and r²SCAN an atom over 5 Å away moves by over 0.4 Å between the ends, so the energies may include a change in the stack itself. In r²SCAN another route's end, with the products placed otherwise, lies 1.11 eV under this one's, so the barrier from there is that much higher. The two paths differ in whether In21–O227 and Ga2–O91 change, so some of the functionals' spread may come from that.", "HSE06": 0.96, "HISS": 1.04, "r²SCAN": 0.83}, {"member": "at a depth of 2.4 Å (O227, which was bonded to two In, one Ga and one Zn)", "note": "In r²SCAN another route's end, with the products placed otherwise, lies 0.22 eV under this one's, so the barrier from there is that much higher.", "HSE06": 0.54, "HISS": 0.58, "r²SCAN": 0.41}, {"member": "at a depth of 6.3 Å (O65, which was bonded to two Ga and one In)", "note": "The two paths differ in whether Ga14–O236, Ga19–O121 and Zn54–O236 change, so some of the functionals' spread may come from that.", "HSE06": 1.81, "HISS": 2.24, "r²SCAN": 1.56}], "agreement": {"margin": 0.05, "all methods": {"on_each_member's_sign": {"agree": 4, "disagree": 0}, "on_each_pair's_order": {"agree": 6, "disagree": 0}}, "HISS against HSE06": {"on_each_member's_sign": {"agree": 4, "disagree": 0}, "on_each_pair's_order": {"agree": 6, "disagree": 0}, "mean_difference": 0.158, "mean_absolute_difference_as_percent_of_the_mean_size": 14.3, "mean_absolute_difference_in_changes_between_members_as_percent_of_their_mean_size": 29.7}, "r²SCAN against HSE06": {"on_each_member's_sign": {"agree": 4, "disagree": 0}, "on_each_pair's_order": {"agree": 6, "disagree": 0}, "mean_difference": -0.16, "mean_absolute_difference_as_percent_of_the_mean_size": 14.5, "mean_absolute_difference_in_changes_between_members_as_percent_of_their_mean_size": 9.1}}}, {"quantity": "the reaction energy, in eV", "methods_and_checks": ["Plane-wave PAW DFT, with waves that fade out about a cutoff of 510 eV and end at 561, the one k-point (¼, ¼, ¼) and 0.01 eV of Gaussian smearing. A learned potential proposed each route, and r²SCAN and HSE06 each relaxed its ends and its elastic band, unless a member's note says otherwise. The other hybrids are single points on HSE06's path, and the other functionals on r²SCAN's. Each member has its own lowest route, so the partner atoms can differ, as well as what the series changes. A route has a start and an end. Each is this route's own local minimum, with the reactants or the products side by side, and their lowest form can lie well under it. Against 10 measured activation energies of H₂'s reaction with dangling bonds and of the H's loss, with zero-point terms, HSE06 was 0.35 eV off on average (16% of their size). That missed our marks, but beat predicting no change between like cases. The others' mean misses were: HISS 0.36 eV (17%), r²SCAN 0.39 eV (18%). At the Si and Ge of a channel, its barriers counted from H₂ in the gas were on average 0.33 eV too low (21%), and its energies to free an H atom 0.48 eV too high (18%). Some of the measured barriers count from H₂ dissolved in the oxide, which could move that first error by 0.1 eV (6%) either way. Those are all in Si, SiGe, SiC or SiO₂, and no other material's, passivant's or step's energy was checked."], "members": [{"member": "at a depth of 0.8 Å (O257, which was bonded to two Zn, one Ga and one Hf)", "note": "In HSE06 and r²SCAN an atom over 5 Å away moves by over 0.4 Å between the ends, so the energies may include a change in the stack itself. The two paths differ in whether Zn58–O90, O64–Hf180, In23–O91, In23–O79, Zn60–O213 and O64–Hf173 change, so some of the functionals' spread may come from that.", "HSE06": -0.2, "HISS": -0.07, "r²SCAN": -0.1}, {"member": "at a depth of 1.0 Å (O213, which was bonded to two In and one Hf)", "note": "In HSE06 and r²SCAN an atom over 5 Å away moves by over 0.4 Å between the ends, so the energies may include a change in the stack itself. In r²SCAN another route's end, with the products placed otherwise, lies 1.11 eV under this one's, so the barrier from there is that much higher. The two paths differ in whether In21–O227 and Ga2–O91 change, so some of the functionals' spread may come from that.", "HSE06": -0.33, "HISS": -0.26, "r²SCAN": -0.2}, {"member": "at a depth of 2.4 Å (O227, which was bonded to two In, one Ga and one Zn)", "note": "In r²SCAN another route's end, with the products placed otherwise, lies 0.22 eV under this one's, so the barrier from there is that much higher.", "HSE06": 0.67, "HISS": 0.89, "r²SCAN": 0.74}, {"member": "at a depth of 6.3 Å (O65, which was bonded to two Ga and one In)", "note": "The two paths differ in whether Ga14–O236, Ga19–O121 and Zn54–O236 change, so some of the functionals' spread may come from that.", "HSE06": -0.47, "HISS": -0.69, "r²SCAN": -0.21}], "agreement": {"margin": 0.05, "all methods": {"on_each_member's_sign": {"agree": 4, "disagree": 0}, "on_each_pair's_order": {"agree": 5, "disagree": 0, "too_close_to_tell": 1}}, "HISS against HSE06": {"on_each_member's_sign": {"agree": 4, "disagree": 0}, "on_each_pair's_order": {"agree": 6, "disagree": 0}, "mean_difference": 0.05, "mean_absolute_difference_as_percent_of_the_mean_size": 38.3, "mean_absolute_difference_in_changes_between_members_as_percent_of_their_mean_size": 38.9}, "r²SCAN against HSE06": {"on_each_member's_sign": {"agree": 4, "disagree": 0}, "on_each_pair's_order": {"agree": 5, "disagree": 0, "too_close_to_tell": 1}, "mean_difference": 0.14, "mean_absolute_difference_as_percent_of_the_mean_size": 33.5, "mean_absolute_difference_in_changes_between_members_as_percent_of_their_mean_size": 16.9}}}]}